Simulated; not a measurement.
{"formula": "Ba2CoNbO6", "space_group": "I4/mmm", "property": "lattice thermal conductivity", "of": {"temperature_K": 300}, "method": {"name": "the phonons' Boltzmann equation with three-phonon, four-phonon and isotope scattering but none by spins, and wave-like tunnelling between branches, on forces from r²SCAN+U", "program": "The DFT code, phono3py 4.13 and FourPhonon 1.3, with our own scripts for the force constants", "known_error": "In our test of r²SCAN near 300 K on 44 crystals that are bonded in three dimensions, it lay typically 13% above single crystals' measured values and 50% above polycrystals', and one in ten was off by a factor of 2. None of those was a metal or a magnet, or held hydrogen."}, "notes": ["The crystal is taken as perfectly ordered, and any mixing of its elements on one kind of site, as in a solid solution, would usually lower the conductivity, and greatly if their masses differ widely.", "The conductivity is a mean over directions, for the perfect lattice as it is at 0 K, whether or not that survives to this temperature.", "The force constants were fitted to the forces in 44 randomly displaced supercells, with Born charges found by perturbation theory with PBEsol+U, on the crystal as relaxed in that, with a U of 3.32 eV on Co.", "The strongest bonds set the cubic forces' share, which says little of a loosely held atom.", "The carriers' medians are weighted by the heat that each mode carries, and that of the free path needn't be the product of the other two. These medians follow whichever modes still carry the heat, so more scattering can raise them.", "Branches are counted from the lowest at each wavevector.", "The phonons' mesh has 810 wavevectors, and a listed mode's share of the heat is that of all its equivalent wavevectors together. The modes nearest Γ also stand for the longer waves that the mesh misses, so their shares, and those of the lowest frequencies, depend on the mesh.", "Tunnelling between branches is in the conductivity, and is left out of the shares of the heat and of the medians.", "An element's sites are numbered in the order in which the structure lists them.", "The heat capacity and the diffusivity too are the vibrations' alone.", "Wavevectors q are in the reciprocal axes of the conventional cell.", "The remaining notes are on the crystal's structure and ground state.", "In our tests on oxides, the gap in r²SCAN with a U missed measured ones by 0.5 eV on average, and was about as often too wide as too narrow.", "r²SCAN+U can choose the wrong magnetic order, or give one to a crystal that really has none.", "With a U, an order of the d orbitals can distort a crystal far more than it really does."], "caution": "The crystal's structure or ground state is in some doubt; see the notes after the results.", "structure": {"cell": {"a": 5.812, "c": 7.888}, "sites": [["Ba", "4d", 0, 0.5, 0.25], ["Co", "2a", 0, 0, 0], ["Nb", "2b", 0, 0, 0.5], ["O", "4e", 0, 0, 0.2416], ["O", "8h", 0.259, 0.259, 0]], "relaxed_in": "r²SCAN+U (U = 2.3 eV on Co)", "starting_structure": "a calculated one from the Materials Project"}, "values": {"conductivity_W_per_m_K": 5.1, "conductivity_by_axis_W_per_m_K": {"a": 4.3, "b": 4.3, "c": 6.7}, "isotopically_pure_conductivity_W_per_m_K": 5.1, "conductivity_in_100_nm_grains_W_per_m_K": 4.0, "conductivity_by_axis_within_one_100_nm_grain_W_per_m_K": {"a": 3.3, "b": 3.3, "c": 5.5}, "frequency_below_which_heat_is_carried_in_100_nm_grains_cm-1": {"50%": 126, "90%": 282}, "percent_of_heat_by_the_lowest_three_branches_in_100_nm_grains": 44, "lattice_thermal_diffusivity_mm2_per_s": 2.0, "isochoric_heat_capacity_MJ_per_m3_K": 2.56, "heat_carriers": {"median_free_path_nm": 7.7, "median_speed_km_per_s": 3.2, "median_lifetime_ps": 4.2, "percent_of_heat_capacity_that_carries_half_the_heat": 2.4}, "frequency_below_which_heat_is_carried_cm-1": {"50%": 91, "90%": 260}, "percent_of_heat_by_frequency_cm-1": {"0 to 50": 27, "50 to 100": 26, "100 to 150": 9, "150 to 200": 15, "200 to 250": 12, "250 to 300": 5, "300 to 350": 2, "over 350": 4}, "percent_of_heat_by_branch": {"1": 13, "2": 26, "3": 16, "4": 1, "5": 2, "6": 2, "7 to 30": 40}, "modes_that_carry_the_most_heat": [{"branch": 2, "at": "q = (1/9, 0, 0)", "equivalent_wavevectors": 4, "frequency_cm-1": 24, "speed_km_per_s": 3.6, "lifetime_ps": 62, "percent_of_heat": 4.2}, {"branch": 3, "at": "q = (1/9, 0, 0)", "equivalent_wavevectors": 4, "frequency_cm-1": 39, "speed_km_per_s": 5.9, "lifetime_ps": 18, "percent_of_heat": 3.4}, {"branch": 2, "at": "q = (1/9, 1/9, 0)", "equivalent_wavevectors": 4, "frequency_cm-1": 34, "speed_km_per_s": 3.6, "lifetime_ps": 53, "percent_of_heat": 3.3}, {"branch": 2, "at": "q = (1/9, 1/9, 1/5)", "equivalent_wavevectors": 8, "frequency_cm-1": 46, "speed_km_per_s": 3.4, "lifetime_ps": 29, "percent_of_heat": 3.3}, {"branch": 3, "at": "q = (1/9, 0, 1/5)", "equivalent_wavevectors": 8, "frequency_cm-1": 69, "speed_km_per_s": 5.8, "lifetime_ps": 7.0, "percent_of_heat": 2.8}, {"branch": 2, "at": "q = (0, 0, 1/5)", "equivalent_wavevectors": 2, "frequency_cm-1": 32, "speed_km_per_s": 3.6, "lifetime_ps": 52, "percent_of_heat": 2.6}, {"branch": 1, "at": "q = (0, 0, 1/5)", "equivalent_wavevectors": 2, "frequency_cm-1": 32, "speed_km_per_s": 3.6, "lifetime_ps": 52, "percent_of_heat": 2.6}, {"branch": 3, "at": "q = (1/9, 1/9, 1/5)", "equivalent_wavevectors": 8, "frequency_cm-1": 77, "speed_km_per_s": 5.3, "lifetime_ps": 6.8, "percent_of_heat": 1.9}], "heat_capacity_weighted_anharmonic_linewidth_percent_of_frequency": 2.7, "cubic_forces_at_classical_thermal_displacements_percent_of_harmonic": 16, "four_phonon_percent_of_heat_carrying_phonons_scattering": 9, "tunnelling_percent_of_conductivity": 9}, "ground_state": {"method": "r²SCAN+U", "program": "dft", "energy_above_hull_meV_per_atom": 27, "magnetic_order": "antiferromagnetic", "kind_of_order_is_decided_in_this_method": false}, "notes_on_the_results": {"notes": ["The forces are those of the antiferromagnetic state that was calculated, at 0 K. Its spins or orbitals then have less symmetry than the crystal, so the fit averages the force constants over their domains, and misses the harmonic forces by 2.4%. Heat that the spins carry is left out, and so is their scattering of phonons. That scattering would lower the lattice's part, above all where the spins are disordered. In our test at 300 K, MnF₂, MnO and MnTe, and NiO and Fe₂O₃ with a U, came out at 0.7 to 1.4 times their measured conductivities, but Cr₂O₃ at 3.4 times.", "The conductivity would be 11% higher without four-phonon scattering, and 1% lower in the relaxation-time approximation.", "Our own correction for the longest sound waves, which phono3py's mesh samples poorly, gives 10% of the conductivity.", "The grains' walls are taken to scatter every phonon. The conductivity in grains includes 0.46 W/(m K) of tunnelling, which was calculated again with the walls' scattering added to the modes' widths. The values by axis within one grain include tunnelling.", "Tunnelling isn't calculated again for the mean values without four-phonon scattering and with one isotope of each element, but is held at 0.46 W/(m K).", "By the fitted force constants, the lowest optical mode at Γ is 119 cm⁻¹, moving the atoms mostly along c, with 43% of its kinetic energy on Nb, 40% on O (28% on O2 and 13% on O1) and 14% on Co; and the lowest mode of the waves that double the cell, at q = (1/2, 1/2, 0), is 84 cm⁻¹, with 52% of its kinetic energy on Ba and 41% on Nb. A mode can be low because its atoms are heavy, so these shares needn't show which atom is held most loosely. But a separate calculation by frozen waves gave 78 cm⁻¹ for the lowest optical mode at Γ. So at least one of the two calculations is off there, and the conductivity may be too.", "A separate calculation of its harmonic spectrum, by frozen waves, found no imaginary mode at its own wavevectors.", "The remaining notes are on the crystal's structure and ground state.", "The crystal's relaxation began in space group Fm-3m with 10 atoms in the primitive cell, and didn't keep that symmetry.", "The crystal lies 27 meV per atom above another structure of this formula, one built by analogy with a form of Ba₂CrNbO₆, in space group P6_3/mmc."]}, "run_times": {"this_property": ["Drawing of randomly displaced supercells: 1 s on 4 vCPUs (AMD EPYC).", "r²SCAN+U single point, 48 runs (spin-polarised): from 37 s (60 atoms, 2×2×2 k-mesh) to 4.6 min (100 atoms, 6 k-points) on 16 vCPUs, summing to 87 min.", "PBEsol+U single point, 4 runs (20 atoms, spin-polarised): from 11 s (24 k-points, light settings) to 24 s (32 k-points) on 4 vCPUs (Intel Xeon), summing to 70 s.", "PBEsol+U single point (20 atoms, 192 k-points, spin-polarised): 35 s on 16 vCPUs (Intel Xeon).", "PBEsol+U search for the lowest filling of the orbitals, 2 runs (20 atoms, 15 k-points, spin-polarised, light settings): 11 to 53 s each on 4 vCPUs (Intel Xeon).", "PBEsol+U relaxation (20 atoms, 32 k-points, spin-polarised, 7 steps): 20 s on 16 vCPUs (Intel Xeon).", "PBEsol+U single point with band energies, 2 runs (20 atoms, 192 k-points, spin-polarised): 32 s (bands at 44 k-points) and 50 s (bands at 88 k-points) on 16 vCPUs (Intel Xeon).", "PBEsol+U DFPT permittivity and Born charges with their ground state (20 atoms, 96 k-points, further k-points of its own for the field's response, spin-polarised): 3.0 min on 16 vCPUs (Intel Xeon).", "phono3py and FourPhonon, phonon Boltzmann transport with three-phonon scattering and randomly sampled four-phonon processes, after a fit of force constants to given forces (10 atoms, 810 three-phonon q-points): 2.1 min on 16 vCPUs (AMD EPYC).", "Together these used 25 vCPU-hours."]}}